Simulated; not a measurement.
{"formula": "Sn5W8O22", "space_group": "P6_3/m", "property": "point defect", "of": {"defect": "Sn vacancy", "site": ["Sn", "4f", "1/3", "2/3", 0.0681]}, "method": {"name": "r²SCAN supercell at one k-point, searched from several starting structures in PBEsol, corrected for its size, and set against HSE06's band edges", "program": "VASP 6.6.1, with our DFT code for the band edges and the permittivity, and pydefect 0.10.1 for the correction"}, "notes": ["The remaining notes are on the crystal's structure and ground state.", "The gap in r²SCAN is typically 20 to 30% too narrow, by our tests."], "caution": "Some of these results are doubtful; see the notes after them.", "values": {"host_band_gap_eV": 2.36, "stable_charges": null, "transition_levels": [{"charges": "0/-2", "above_valence_band_eV": null, "below_conduction_band_eV": null}], "formation_energy_with_fermi_level_at_valence_band_top_eV": {"0": null, "-2": 4.33}, "formation_energy_with_fermi_level_in_mid_gap_eV": 1.97, "growth_for_these_energies": {"favours_the_defect": "most", "chemical_potentials_from_elements_at_0_K_eV": {"Sn": 0.0}, "in_equilibrium_with": ["the phases into which the crystal would decompose, in its place", "elemental Sn"]}}, "structure": {"cell": {"a": 7.735, "c": 18.634}, "sites": [["Sn", "4f", "1/3", "2/3", 0.0681], ["Sn", "6h", 0.1153, 0.3109, 0.25], ["W", "4f", "1/3", "2/3", 0.6702], ["W", "12i", 0.0561, 0.2225, 0.5599], ["O", "2a", 0, 0, 0.25], ["O", "6h", 0.4656, 0.1657, 0.25], ["O", "12i", 0.0563, 0.2334, 0.1224], ["O", "12i", 0.1219, 0.465, 0.6246], ["O", "12i", 0.1336, 0.72, 0.0029]], "relaxed_in": "r²SCAN", "starting_structure": "a calculated one from the Open Quantum Materials Database"}, "ground_state": {"method": "r²SCAN", "program": "our DFT code", "energy_above_hull_meV_per_atom": 6, "magnetic_order": "none"}, "notes_on_the_results": {"notes": ["Charges from +2 to −2 were calculated, in a supercell of 210 atoms whose images lie 13.4 Å apart. There, at one mean-value k-point, away from Γ, VASP relaxed 14 defect structures with PBEsol, and then, with r²SCAN, the best at each charge that the defect held. A relaxation stops, often at its first step in the second functional, once it is predicted to gain under 4 meV more in the first or 8 meV in the second, and that gain is counted. One that runs out of steps may have up to 50 meV left. The size correction (after Kumagai and Oba) uses a static permittivity of 16 to 25 by axis. Of two sites it is on the one that is lowest at a charge of 0, by 0.64 eV in PBEsol. Its other charges were started only there, and on another site its levels may differ.", "Aligned by the mean electrostatic potential, HSE06's valence-band top lies 0.32 eV below r²SCAN's, and its conduction-band bottom 0.38 eV above r²SCAN's, whose gap is 1.66 eV with the supercell's settings. These values leave out spin–orbit coupling, which narrows the ground state's gap by 0.07 eV. Unless it is said below, a deep level stays put while those edges move, so its depth changes by that edge's shift.", "The level (0/−2) isn't given: a further hole may well be held like the one before it, but this method can't show how deeply.", "At a charge of +2, its 3 nearest O (at first 2.16 Å away) move about 0.15 Å outwards. At a charge of −2, its 3 nearest O (at first 2.16 Å away) move about 0.1 Å outwards.", "These energies put the crystal 6 meV per atom above its competing phases of other formulas, which is within the functional's error, so it is taken as level with them, which narrows the chemical potentials' range or fixes them.", "These further numbers aren't settled. By r²SCAN's own states, at +2, +1 and −2, (+2/−2) lies 0.42 eV above the valence-band top. With a calculated band mass of 1.2 free-electron masses, a hydrogen-like model would bind the hole at a charge of −1 by roughly 0.19 eV.", "Two or more of the vacancy's holes can bond the anions around it in many ways, and the search began from few of those. In our tests on cations' vacancies a wider one lowered some states by over 1 eV, and changed the stable charges of 25 of 38, mostly by adding a positive one low in the gap. So at the charges that hold that many holes the energy may be too high, and a stable charge or a level may be missing or wrong. A charge of −1 may be stable too, since there is only a bound on its energy. Whether a charge more positive than 0 is stable isn't known, since that turns on an energy that this method can't give.", "These numbers aren't settled, and are only for information. The charges that came out stable are +2 and −2. With the Fermi level at the valence-band top, the formation energy came out at 2.65 eV at a charge of +2, 3.78 eV at +1 and 4.09 eV or less at 0. A bound isn't a run's energy, but that of the next charge with a weakly bound carrier added. Counted from the valence-band top, the runs put the level (+2/−2) at 0.42 eV.", "O₂ is taken as no richer than at 1000 K and 1 bar, and all else is at 0 K. With the Fermi level less than 0.19 eV below the conduction-band bottom its energy is below zero, so it would form until it had pushed the Fermi level back."], "on_the_method": {"known_error": "This sort of defect wasn't checked systematically, but donors' levels deeper than 0.1 eV were 0.4 eV from measured ones on average, and anion vacancies' 0.6 eV; formation energies were 0.5 eV off for Schottky and Frenkel pairs, nearly all in halides, and a like calculation of neutral oxygen vacancies was 0.8 eV off."}}, "run_times": {"this_property": ["Our DFT code, HSE06 single point with band energies (70 atoms, 9 k-points, bands at 1 k-point): 3.8 min on 32 vCPUs (AMD EPYC).", "Our DFT code, r²SCAN single point with band energies (70 atoms, 32 k-points, bands at 4 k-points): 19 s on 16 vCPUs (AMD EPYC).", "Our DFT code, r²SCAN DFPT Γ-point phonons, permittivity and Born charges with their ground state (70 atoms, 32 k-points, further k-points of its own for the field's response): 17 min on 16 vCPUs (AMD EPYC).", "pydefect, finite-size charge corrections, 13 runs: 2 to 4 s each on 4 vCPUs, summing to 37 s.", "Its runs, timed or not, include those on the perfect crystal, and any on an element, but not those behind its hull of competing phases."]}}